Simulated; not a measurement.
{"formula": "TiV2Ga", "space_group": "P4_2/mmc", "property": "magnetocrystalline anisotropy and orbital moments", "method": {"name": "r²SCAN with spin–orbit coupling, in the projected form, by second variation, summed by tetrahedra, without the spins' canting", "program": "dft", "known_error": "On 20 ferromagnetic metals in our tests, given their measured structures and orders, it had the measured easy direction for 16 and the anisotropy constant within a factor of two for 10, but another order can reverse its sign. r²SCAN has no unique form for spins that can tilt. On 60 random magnets with small cells, in the DFT code but with smearing, older PAW data and coarser k-meshes, the spin–orbit part in its multicollinear form, which we trust less, differed from the projected form's by a median of 21%, and had the other sign for 6."}, "notes": ["The anisotropy is for 0 K, and includes the dipolar energy. We haven't tested the orbital moments against measurements.", "The remaining notes are on the crystal's structure and ground state.", "r²SCAN can give a metal moments that are too large, or that the real one lacks, and can choose the wrong order."], "structure": {"cell": {"a": 4.961, "c": 4.81}, "sites": [["Ti", "2e", 0, 0, 0.25], ["V", "4k", 0.2548, 0.5, 0.5], ["Ga", "2c", 0, 0.5, 0]], "relaxed_in": "r²SCAN", "starting_structure": "a calculated one from the Open Quantum Materials Database"}, "values": {"anisotropy_constant_MJ_per_m3": -0.011, "anisotropy_energy_meV_per_magnetic_atom": -0.002, "easy_plane_at_right_angles_to": "c", "direction_is_clear_of_the_k_point_error": true, "orbital_moments_μB": {"spins along c": {"V": -0.019}, "spins along a": {"V": -0.018}}}, "ground_state": {"method": "r²SCAN", "program": "dft", "energy_above_hull_meV_per_atom": 43, "magnetic_order": "antiferromagnetic"}, "notes_on_the_results": {"notes": ["In the calculated order, spins are parallel out to 2.43 Å, and opposed in all of the V–V pairs at 2.53 Å and in all at 2.96 Å. The real crystal's pattern can be another.", "Spin–orbit coupling is added to the collinear state by second variation. In r²SCAN the spin moments within atomic spheres are V ±1.48 μB.", "The spins lie in the plane at right angles to c. Along c they cost 0.0020 meV per magnetic atom more, so K = −0.0107 MJ/m³, to within about 0.0024 from the k-points and how they are summed.", "In meV per magnetic atom, the energy along a less that along c is made of +0.0164 from spin–orbit coupling in second variation with smearing, +0.0003 from removing the smearing and −0.0186 from the dipolar fields between the atoms (without a sample's shape). Half the change in each element's spin–orbit energy is Ti −0.0055, V +0.0216, Ga +0.0003. That splits what two elements cause together equally between them, and would add up to the first part if second order were exact.", "Orbital moments are means over a site's atoms, projected on orthogonalised (Löwdin) atomic orbitals, in second variation, and positive where parallel to the atom's spin.", "The dipolar part is summed over the spin density of the run without spin–orbit coupling. It leaves out each atom's field on itself, taking an atom to be all the points that lie nearest to it. With touching spheres as the atoms, it would be −0.0191 meV per magnetic atom, in place of −0.0186.", "In its projected form, r²SCAN sees the spin density only along the direction that is being tested, so a tilt of the spins away from that direction has no exchange field. Symmetry lets the spins cant when they lie along some of these directions. The projected form leaves out the energy of that canting, which can exceed the whole anisotropy, and reverse its sign.", "The finest k-mesh has 2,000 points. The directions' energies are summed on it by tetrahedra, which have no smearing but converge more slowly with the k-mesh. The density, the spin and orbital moments and the elements' shares have a Gaussian smearing of 0.1 eV. The PAW data and the cutoff, of 429 eV, are the defaults of the DFT code."]}, "run_times": {"this_property": ["r²SCAN single point (16 atoms, 250 k-points, spin-polarised): 27 s on 8 vCPUs (Intel Xeon).", "NumPy and SciPy, dipolar sum over the spin density: 8 s on 8 vCPUs (Intel Xeon).", "r²SCAN single point with force-theorem magnetic anisotropy, continued from the converged state (16 atoms, 250 k-points, 2,000-point k-mesh for the non-self-consistent bands, spin-polarised): 4.3 min on 8 vCPUs (Intel Xeon).", "Together these used 39 vCPU-minutes."]}}